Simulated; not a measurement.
{"formula": "Bi2WO6", "space_group": "Aea2", "property": "barrier to an ion's migration", "of": {"ion": "Bi", "charge": 3, "mechanism": "vacancy", "path": "the easiest"}, "method": {"name": "r²SCAN in a supercell, on paths from nudged elastic bands in the learned potential PET-OMat", "program": "The DFT code, with UPET 0.3.1 and ASE 3.30 for the paths", "known_error": "Ions with a charge of over 2, whose supercells err more, weren't tested against measurements, but plain r²SCAN missed 15 measured barriers of other vacancies by 0.12 eV on average."}, "notes": ["Within one search, any second potential only recalculates the energies, with no atom moved, and its figures aren't given here.", "The values leave out spin–orbit coupling."], "values": {"barrier_eV": null}, "structure": {"cell": {"a": 5.496, "b": 16.562, "c": 5.518}, "sites": [["Bi", "8b", 0.0246, 0.1733, 0], ["W", "4a", 0, 0, 0.463], ["O", "8b", 0.0774, 0.1071, 0.3889], ["O", "8b", 0.2341, 0.2494, 0.7131], ["O", "8b", 0.2434, 0.4795, 0.1703]], "relaxed_in": "r²SCAN", "starting_structure": "a calculated one from the Materials Project"}, "ground_state": {"method": "r²SCAN", "program": "dft", "energy_above_hull_meV_per_atom": 0, "magnetic_order": "none"}, "notes_on_the_results": {"notes": ["No barrier is given, since with the charge of Bi as a simple ion, the supercell of one of the vacancy's forms has a filled level that is no lower than the bottom of the crystal's conduction band, so the vacancy wouldn't keep that charge in r²SCAN.", "The search ran in the learned potential PET-OMat, in a supercell of 72 atoms that repeats every 7.8 Å, with the crystal's lattice held. The vacancy is made by removing Bi³⁺, against a uniform background charge. A real vacancy may take a lower charge than that.", "As the potential relaxes it in this supercell, without DFT, the vacancy can rest in several forms. The lowest turned up only along one of the paths, and is on a single site (1 atom of O has moved 1.2 Å). Another, which is 0.17 eV higher, is on a single site. In r²SCAN, the plain vacancy is the lowest, and the form that turned up along a path is 4.62 eV higher.", "Energies are counted from the vacancy's lowest form, and the potential's values, in the same supercell, are in brackets. Those come from structures that the potential relaxed and DFT didn't. The hop calculated in r²SCAN is one of 3.76 Å, with its saddle at 6.17 eV (1.25).", "The potential's own energies, on structures that it relaxed and DFT didn't, give 1.25 eV in this supercell. Taken as they stand, DFT's give a path along c at 6.17 eV. That figure fails a check, so it may be far off, and doesn't count as a value.", "The remaining notes are on the crystal's structure and ground state.", "Without spin–orbit coupling, a wide gap in r²SCAN of an oxide of Bi is typically within about 10% of the measured edge of absorption."]}, "run_times": {"this_property": ["The learned potential PET-MAD, relaxations and nudged elastic bands for a vacancy's hops (71 atoms, at least 2 paths, minima and saddles relaxed again with 287 atoms): 19 min on 16 vCPUs (AMD EPYC).", "The learned potential PET-OMat, relaxations and nudged elastic bands for a vacancy's hops (71 atoms, at least 2 paths, minima and saddles relaxed again with 287 atoms): 21 min on 16 vCPUs (AMD EPYC).", "The learned potential PET-OMat, finite-difference Hessian to precondition DFT's steps, 3 runs (71 atoms): 41 to 45 s each on 4 vCPUs (Intel Xeon), summing to 2.2 min.", "r²SCAN single point, 24 runs (71 atoms, 1 k-point, charged cell): 29 to 65 s each on 4 vCPUs (AMD EPYC), summing to 18 min.", "Together these used 12 vCPU-hours."]}}